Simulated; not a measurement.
{"molecule": "Ti(SH)4", "what": "The cross section and rate for the ionisation of tetrakis(sulfanyl)titanium by electrons, with its polarisability, in the gas", "formula": "H4S4Ti", "ligands": {"SH": "sulfanyl"}, "about": "Each species is calculated as one molecule in vacuum, in its lowest form found. Molecules are chosen to fill series, and some have never been made.", "series": ["The ions of M(SH)4, in the gas", "The ions of TiX4, in the gas", "The ions of TiH₄₋ₙ(SH)ₙ, in the gas", "The ions of Ti(SH)ₙ, in the gas"], "method": {"structure": "The lowest form found of the neutral, a singlet, from starts that the learned potential OrbMol-v2 proposed. It was relaxed in ωB97X-D3(BJ), in PySCF.", "cross_section": "The binary-encounter-Bethe (BEB) model of Kim and Rudd (Phys. Rev. A 50, 3954), a formula with no fitted constant, on the binding and kinetic energies of Hartree–Fock orbitals from PySCF 2.15.1. Those are in def2-TZVP. The level with the largest share (96%) of the orbital that ωB97X-D3(BJ)'s ion lacks is moved to ωB97M-V's vertical ionisation energy, as is any that lies above that, and the others keep Hartree–Fock's energies, which are often too deep. The rates depend strongly on those levels, so they're rougher than the peak. It's the total over all the ions that a collision gives, but leaves out excitation followed by autoionisation. Orbitals of like energies are listed together. Atoms beyond Ne have that basis uncontracted, and SBKJC core potentials, after Huo and Kim (Chem. Phys. Lett. 319, 576). Ionisation from those cores is left out.", "on_G₀W₀'s_levels": "The same sum, on ωB97X-D3(BJ)'s orbitals in that basis, with their binding energies from PySCF's G₀W₀ (density-fitted, by analytic continuation), and with no level moved. Each estimates a band of the photoelectron spectrum, without spin–orbit coupling, though beyond about 20 eV a real band often breaks up into satellites. Levels that DFT puts deeper than 40 eV only keep DFT's energies, and are marked so. A level's make-up is Löwdin's, in the free atoms' orbitals.", "dipole_and_polarisability": "ωB97M-V without its VV10 term, in PySCF, with all electrons in x2c-TZVPPall and diffuse functions. The polarisability is the electronic part alone, from the dipole in small static fields."}, "checks_against_measurements": ["On 1 measured peak cross section of a transition metal's compound, BEB on Hartree–Fock's levels is off by 0.30 Å² (2.0%), but that is too few to judge. BEB on G₀W₀'s levels is off by 9.7%.", "The rates, and the cross sections away from the peak, aren't checked.", "On 23 measured first photoelectron bands of transition metals' compounds (mostly closed shells), G₀W₀ is off by a mean of 0.25 eV (2.6%) and at most 0.7 eV, which passes the limit of 5% that was set beforehand. Their deeper levels aren't checked.", "On 16 measured polarisabilities (of hydrides, halides, three metallocenes and OsO4), ωB97M-V is off by a mean of 0.31 Å³ (3.6%), which passes the limit of 6% that was set beforehand, as do its trends. It had no case like this one, so this counts as unchecked."], "vertical_ionisation_energy_eV": {"ωB97M-V": 9.84, "PBE0-D3(BJ)": 9.5, "r²SCAN-D4": 9.3, "B2GP-PLYP-D3(BJ)": 9.68, "CCSD(T)": 9.79}, "Hartree–Fock_orbitals_[binding_eV,kinetic_eV,electrons]": [[10.6, 19.1, 4, "moved to the ionisation energy"], [11.0, 20.4, 2], [11.6, 18.8, 2], [12.2, 30.4, 6], [12.8, 18.7, 2], [15.3, 19.4, 8], [26.1, 13.7, 6], [26.7, 11.7, 2], [53.7, 66.5, 6], [84.1, 37.7, 2]], "BEB_cross_section_Å²": {"10 eV": 0.0578, "12 eV": 0.985, "15 eV": 3.67, "20 eV": 8.44, "30 eV": 14.1, "50 eV": 18.1, "70 eV": 18.5, "100 eV": 17.5, "200 eV": 13.3, "500 eV": 7.54, "1000 eV": 4.51}, "its_peak": {"eV": 64, "Å²": 18.6}, "BEB_rate_coefficient_for_Maxwellian_electrons_m³_per_s": {"kT = 2 eV": {"value": 5.9e-16, "with_the_methods'_highest_and_lowest_ionisation_energies": [5.9e-16, 7.4e-16]}, "kT = 3 eV": {"value": 4.8e-15, "with_the_methods'_highest_and_lowest_ionisation_energies": [4.8e-15, 5.5e-15]}, "kT = 5 eV": {"value": 3e-14, "with_the_methods'_highest_and_lowest_ionisation_energies": [3e-14, 3.2e-14]}, "kT = 10 eV": {"value": 1.5e-13, "with_the_methods'_highest_and_lowest_ionisation_energies": [1.5e-13, 1.5e-13]}}, "on_G₀W₀'s_levels": {"G₀W₀_levels_[binding_eV,kinetic_eV,electrons,make-up]": [[10.0, 19.6, 4, "94% S 3p"], [10.3, 23.3, 2, "81% S 3p"], [10.8, 20.3, 2, "88% S 3p"], [11.1, 34.5, 6, "75% S 3p, 21% Ti 3d"], [11.8, 18.9, 2, "85% S 3p"], [14.2, 19.7, 8, "57% S 3p, 24% H 1s"], [22.1, 13.9, 6, "73% S 3s"], [22.6, 11.8, 2, "67% S 3s"], [45.8, 65.3, 6, "98% Ti 3p", "DFT's"], [71.1, 37.0, 2, "97% Ti 3s", "DFT's"]], "BEB_cross_section_Å²": {"10 eV": 0.0154, "12 eV": 1.43, "15 eV": 4.69, "20 eV": 9.86, "30 eV": 16.2, "50 eV": 20.4, "70 eV": 20.7, "100 eV": 19.4, "200 eV": 14.7, "500 eV": 8.28, "1000 eV": 4.94}, "its_peak": {"eV": 62, "Å²": 20.7}, "BEB_rate_coefficient_for_Maxwellian_electrons_m³_per_s": {"kT = 2 eV": 7.4e-16, "kT = 3 eV": 5.9e-15, "kT = 5 eV": 3.6e-14, "kT = 10 eV": 1.7e-13}, "agreement": "Its first level, at 9.94 eV, is 1% above ωB97M-V's vertical ionisation energy. Its peak is 12% above that on Hartree–Fock's levels, and its rate at kT = 3 eV is 23% above theirs."}, "in_ωB97M-V": {"dipole_moment_D": 0.04, "mean_polarisability_Å³": 19.2}, "atoms_in_ωB97X-D3(BJ)_Å": "Ti 0.000 0.000 0.000; S -1.582 1.606 0.060; H -0.649 2.463 0.516; S -0.847 -1.792 -1.075; H -1.689 -1.976 -0.041; S 1.839 0.694 -1.106; H 1.042 1.094 -2.115; S 0.584 -0.507 2.119; H 1.217 -1.599 1.649", "run_times": ["ωB97X-D3(BJ) relaxations of a neutral species, with its vibrations, and its single points in four functionals and with spin–orbit coupling, and its ions at that structure, its Hartree–Fock orbitals and its dipole in small fields, in PySCF (9 atoms): 664 s on 8 vCPUs (AMD EPYC).", "ωB97X-D3(BJ) single points of a neutral and its cation, with the neutral's Hartree–Fock orbitals and G0W0 levels, in PySCF (9 atoms): 126 s on 4 vCPUs (AMD EPYC)."]}